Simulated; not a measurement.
{"formula": "C12H10N2S2Sn", "space_group": "P-1", "property": "relaxed structure and formation energy", "method": {"name": "r²SCAN+rVV10", "program": "dft", "known_error": "On molecular and organic crystals with hydrogen in our tests, none with a Hubbard U, it put 14 formation energies 0.1 eV per atom below their measured enthalpies, and made volumes 5% too small, on average. Its competing phases and elements may have used any of our builds. Put on one zero, their energies agreed within 0.13 meV per atom in nine of ten, but about one magnetic run in fifty ended in another state."}, "notes": ["The values with spin–orbit coupling rest on a further run, with no atom moved. All the others leave it out.", "The hull is built from a list of measured and predicted phases of these elements, in the same method. Most of those were relaxed by a learned potential and then loosely by DFT, which in a few left the potential's cell as it was.", "The formation energy leaves out zero-point energy, which matters with so much hydrogen.", "The cohesive energy is relative to free atoms, and not to free molecules.", "An organic compound can lie far above the hull and still keep, since its bonds change only over high barriers.", "The groups are judged by their atoms' distances, and leave out bonds to metals.", "A label such as N1 counts that element's sites, in the structure's order.", "Our list of phases has no other structure of this formula, so none was compared.", "In a crystal of molecules, the gap in r²SCAN+rVV10 was typically 35 to 45% narrower than by G₀W₀ in our tests."], "values": {"formation_energy_eV_per_atom": 0.097, "energy_above_hull_meV_per_atom": 313, "cohesive_energy_eV_per_atom": 4.91, "band_gap_eV": 2.08, "gap_is_direct": false, "least_direct_gap_eV": 2.15, "density_g_per_cm3": 1.98, "volume_Å3_per_atom": 11.36, "magnetic_order": "none", "formation_energy_with_spin_orbit_eV_per_atom": 0.097, "band_gap_with_spin_orbit_eV": 2.08, "least_direct_gap_with_spin_orbit_eV": 2.15, "covalent_groups_of_non_metals_per_formula_unit": {"S2N2": 1, "C6H5": 2}, "dimensions_of_bonding": 0, "is_polar": false, "nearest_neighbours_Å": {"H–C": 1.08, "C–C": 1.39, "N–S": 1.55, "Sn–C": 2.14}, "neighbours": {"N1": "1 S at 1.55 Å and 2 Sn at 2.15 and 2.28 Å", "N2": "2 S at 1.57 and 1.66 Å (122° apart)", "H1, H2, H3, H4, H5, H6, H7, H8, H9 and H10": "1 C at 1.08 to 1.09 Å", "Sn": "2 C at 2.14 and 2.15 Å, 2 N at 2.15 and 2.28 Å and 1 S at 2.63 Å [1 more S at 3.25 Å]", "C1, C2, C4, C6, C7, C8, C9, C10, C11 and C12": "1 H at 1.08 to 1.09 Å and 2 C at 1.39 to 1.40 Å (C–C–C 120 to 121°)", "C3 and C5": "2 C at 1.39 to 1.40 Å (119° apart) and 1 Sn at 2.14 to 2.15 Å", "S1": "1 N at 1.66 Å and 1 Sn at 2.63 Å (N–S–Sn 102°)", "S2": "2 N at 1.55 and 1.57 Å (115° apart)"}, "shortest_distances_of_other_pairs_Å": {"Sn–Sn": 3.56}, "lowest_mixture_of_other_formulas": [{"formula": "C", "share_of_atoms": 0.426}, {"formula": "(NH4)2S", "space_group": "Fm-3m", "share_of_atoms": 0.407, "formation_energy_eV_per_atom": -0.377, "structure_is_from": "OQMD"}, {"formula": "CH4", "space_group": "I-43m", "share_of_atoms": 0.093, "formation_energy_eV_per_atom": -0.258, "structure_is_from": "the Materials Project"}, {"formula": "SnS", "space_group": "Pnma", "share_of_atoms": 0.074, "formation_energy_eV_per_atom": -0.522, "structure_is_from": "the Materials Project"}], "energy_above_that_mixture_meV_per_atom": 313}, "structure": {"cell": {"a": 8.843, "b": 9.154, "c": 9.422, "alpha": 63.1, "beta": 66.73, "gamma": 70.46}, "sites": [["N", "2i", 0.147, 0.4473, 0.027], ["N", "2i", 0.3184, 0.417, 0.2151], ["H", "2i", 0.0119, 0.7893, 0.5286], ["H", "2i", 0.0529, 0.1977, 0.6954], ["H", "2i", 0.1597, 1.02, 0.3277], ["H", "2i", 0.1588, 0.9009, 0.7354], ["H", "2i", 0.2844, 0.1333, 0.05], ["H", "2i", 0.3237, 0.7198, 0.9336], ["H", "2i", 0.3796, 0.8371, 0.0965], ["H", "2i", 0.4073, 0.2473, 0.4976], ["H", "2i", 0.4468, 0.5224, 0.7037], ["H", "2i", 0.4521, 1.0036, 0.3143], ["Sn", "2i", 0.0757, 0.4513, 0.8179], ["C", "2i", 0.1276, 0.1205, 0.7809], ["C", "2i", 0.1392, 0.7805, 0.5238], ["C", "2i", 0.1633, 0.1888, 0.8673], ["C", "2i", 0.1858, 0.9525, 0.8043], ["C", "2i", 0.2173, 0.6398, 0.6318], ["C", "2i", 0.2231, 0.9111, 0.4096], ["C", "2i", 0.2556, 0.0852, 0.9797], ["C", "2i", 0.2777, 0.8505, 0.9167], ["C", "2i", 0.3112, 0.9163, 1.0058], ["C", "2i", 0.3816, 0.6303, 0.6222], ["C", "2i", 0.3864, 0.9017, 0.4018], ["C", "2i", 0.4658, 0.7606, 0.5076], ["S", "2i", 0.1434, 0.4957, 0.3321], ["S", "2i", 0.3201, 0.3933, 0.0599]], "relaxed_in": "r²SCAN+rVV10", "before_relaxation": {"source": "a measured one from the Crystallography Open Database", "space_group": "P-1", "cell": {"a": 8.924, "b": 9.228, "c": 9.588, "alpha": 63.81, "beta": 67.31, "gamma": 70.47}, "sites": [["N", "2i", 0.1474, 0.4511, 0.0243], ["N", "2i", 0.3196, 0.4231, 0.2071], ["H", "2i", 0.024, 0.7852, 0.5372], ["H", "2i", 0.0774, 0.1987, 0.6929], ["H", "2i", 0.1735, 0.987, 0.3388], ["H", "2i", 0.1773, 0.9225, 0.7275], ["H", "2i", 0.2639, 0.1342, 0.0431], ["H", "2i", 0.318, 0.7497, 0.9189], ["H", "2i", 0.3648, 0.8559, 0.0754], ["H", "2i", 0.4235, 0.2697, 0.4976], ["H", "2i", 0.4258, 0.5295, 0.7], ["H", "2i", 0.446, 0.9641, 0.3275], ["Sn", "2i", 0.0712, 0.4542, 0.8199], ["C", "2i", 0.1356, 0.1299, 0.7717], ["C", "2i", 0.1363, 0.7735, 0.5302], ["C", "2i", 0.1599, 0.1965, 0.8647], ["C", "2i", 0.195, 0.9653, 0.7925], ["C", "2i", 0.2114, 0.6352, 0.6374], ["C", "2i", 0.2245, 0.8941, 0.4135], ["C", "2i", 0.2456, 0.0921, 0.978], ["C", "2i", 0.2786, 0.863, 0.9048], ["C", "2i", 0.3055, 0.9259, 0.9978], ["C", "2i", 0.3741, 0.6227, 0.6261], ["C", "2i", 0.387, 0.8794, 0.4055], ["C", "2i", 0.4639, 0.7424, 0.51], ["S", "2i", 0.1435, 0.4959, 0.3259], ["S", "2i", 0.3176, 0.4014, 0.0547]]}}, "measured": ["Measured at 93 K: a = 8.924 Å, b = 9.228 Å, c = 9.588 Å, α = 63.81°, β = 67.31° and γ = 70.47° (Robertson et al., Acta Crystallographica E, 2008; COD 2218060). The relaxed volume is 4.3% smaller. In the measured cell, the relaxed fractional coordinates put every atom but H within 0.20 Å of its measured place, and every H within 0.35 Å. A measured place of H is often rough, above all where it was found with X-rays, which hardly see H and put it too near the atom that it is bonded to."], "notes_on_the_results": {"notes": ["DFT reaches this structure both by itself and after a learned potential has taken the relaxation's first steps. No distortion of lower symmetry was looked for, except any that an order of spins or orbitals brings, so the crystal may be unstable against one.", "Through its 2 N and 2 C, Sn shares an edge with 1 Sn. That count leaves out S.", "The strongest bonds, judged by their lengths, form separate Sn₂C₂₄N₄H₂₀S₄ groups, and the shortest contact between those is H–H at 2.27 Å. Between atoms other than H it is S–S at 3.19 Å.", "The formation energy is relative to N₂ molecules, H₂ molecules, grey Sn, graphite and orthorhombic S₈.", "No moments survive from a start with parallel spins.", "The band gap is indirect, from the zone-boundary point k = (0, 0, 0.5) to the zone-boundary point k = (0, 0.5, 0). The least direct gap lies at the zone-boundary point k = (0, 0, 0.5). Here k is in the reciprocal axes of the conventional cell."]}, "run_times": {"relaxation_and_ground_state": ["The learned potential PET-MAD, first guess at the structure, which DFT may not use (54 atoms): 49 s on 4 vCPUs (AMD EPYC).", "r²SCAN+rVV10 single point, 3 runs (54 atoms): from 7 s (12 k-points) to 23 s (3×3×3 k-mesh, spin-polarised) on 16 vCPUs (AMD EPYC), summing to 41 s.", "r²SCAN+rVV10 relaxation, 5 runs (54 atoms): from 13 s (3×3×3 k-mesh, 2 steps) to 66 s (18 k-points, 23 steps) on 16 vCPUs (AMD EPYC), summing to 2.4 min.", "r²SCAN+rVV10 single point with band energies, 2 runs (54 atoms, 3×3×3 k-mesh): 19 s (bands at 30 k-points) and 27 s (bands at 96 k-points) on 16 vCPUs (AMD EPYC).", "r²SCAN+rVV10+SOC single point with band energies (54 atoms, 12 k-points, bands at 14 k-points): 26 s on 16 vCPUs (AMD EPYC).", "Together these used 71 vCPU-minutes."]}}